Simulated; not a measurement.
{"formula": "Mg14CoMnO16", "space_group": "Pmmm", "property": "electric field gradients and quadrupole couplings", "method": {"name": "r²SCAN+U (U = 2.3 eV on Co and 1.7 eV on Mn)", "program": "dft", "known_error": "In our tests on 74 crystals, none a known magnet or with a U, 83 quadrupole couplings lay typically 10% from the measured ones, but small ones can be far off, and in four salts with nearly degenerate d orbitals Fe's Mössbauer splittings were mostly 1.6 to 3 times too large."}, "notes": ["The gradients are for atoms at rest. Vzz is the tensor's principal value of largest size. A coupling is the size of eQVzz/h, for the isotope's tabulated quadrupole moment Q (Stone, IAEA, INDC(NDS)-0833, 2021). A site's number counts its element's sites in the structure's order.", "The gradients are those of the magnetic state, whose order, uneven filling of the orbitals or slight distortion can give a site a gradient or an asymmetry that the structure's symmetry forbids. Where it makes a site's atoms differ, the largest is given. An NQR line leaves out the hyperfine field of that order, which would split it.", "The remaining notes are on the crystal's structure and ground state.", "In our tests on oxides, the gap in r²SCAN with a U missed measured ones by 0.5 eV on average, and was about as often too wide as too narrow.", "r²SCAN+U can choose the wrong magnetic order, or give one to a crystal that really has none."], "caution": "Some of these results are doubtful; see the notes after them.", "values": {"sites": {"Mg1": {"Vzz_1e21_V_per_m2": -0.29, "asymmetry": 0.37, "isotope": "25Mg", "quadrupole_coupling_size_MHz": 1.4, "highest_NQR_line_MHz": 0.408}, "Mg2": {"Vzz_1e21_V_per_m2": -0.74, "asymmetry": 0.12, "isotope": "25Mg", "quadrupole_coupling_size_MHz": 3.58, "highest_NQR_line_MHz": 1.07}, "Mg3": {"Vzz_1e21_V_per_m2": 0.034, "asymmetry": 0.78, "isotope": "25Mg", "quadrupole_coupling_size_MHz": 0.162, "highest_NQR_line_MHz": 0.044}, "Mg4": {"Vzz_1e21_V_per_m2": -0.051, "asymmetry": 0.71, "isotope": "25Mg", "quadrupole_coupling_size_MHz": 0.244, "highest_NQR_line_MHz": 0.068}, "Mg5": {"Vzz_1e21_V_per_m2": 0.152, "asymmetry": 0.11, "isotope": "25Mg", "quadrupole_coupling_size_MHz": 0.73, "highest_NQR_line_MHz": 0.219}, "Mg6": {"Vzz_1e21_V_per_m2": -0.181, "asymmetry": 0.18, "isotope": "25Mg", "quadrupole_coupling_size_MHz": 0.869, "highest_NQR_line_MHz": 0.259}, "Mg7": {"Vzz_1e21_V_per_m2": 0.072, "asymmetry": 0.07, "isotope": "25Mg", "quadrupole_coupling_size_MHz": 0.345, "highest_NQR_line_MHz": 0.103}, "Co": {"Vzz_1e21_V_per_m2": 10.6, "asymmetry": 0.42, "Vzz_axis": "at 56° to its shortest bond (to O)", "isotope": "59Co", "quadrupole_coupling_size_MHz": 108, "highest_NQR_line_MHz": 22.8}, "Mn": {"Vzz_1e21_V_per_m2": -1.82, "asymmetry": 0.09, "isotope": "55Mn", "quadrupole_coupling_size_MHz": 14.6, "highest_NQR_line_MHz": 4.36}, "O1": {"Vzz_1e21_V_per_m2": -0.21, "asymmetry": 0.53, "isotope": "17O", "quadrupole_coupling_size_MHz": 0.128, "highest_NQR_line_MHz": 0.036}, "O2": {"Vzz_1e21_V_per_m2": 0.34, "asymmetry": 0.54, "isotope": "17O", "quadrupole_coupling_size_MHz": 0.209, "highest_NQR_line_MHz": 0.06}, "O3": {"Vzz_1e21_V_per_m2": 3.46, "asymmetry": 0.3, "isotope": "17O", "quadrupole_coupling_size_MHz": 2.14, "highest_NQR_line_MHz": 0.631}, "O4": {"Vzz_1e21_V_per_m2": 1.1, "asymmetry": 0.04, "isotope": "17O", "quadrupole_coupling_size_MHz": 0.681, "highest_NQR_line_MHz": 0.204}, "O5": {"Vzz_1e21_V_per_m2": 1.41, "asymmetry": 0.28, "isotope": "17O", "quadrupole_coupling_size_MHz": 0.874, "highest_NQR_line_MHz": 0.258}, "O6": {"Vzz_1e21_V_per_m2": 0.29, "asymmetry": 0.56, "isotope": "17O", "quadrupole_coupling_size_MHz": 0.18, "highest_NQR_line_MHz": 0.051}, "O7": {"Vzz_1e21_V_per_m2": 0.25, "asymmetry": 0.9, "isotope": "17O", "quadrupole_coupling_size_MHz": 0.155, "highest_NQR_line_MHz": 0.042}, "O8": {"Vzz_1e21_V_per_m2": 2.39, "asymmetry": 0.31, "isotope": "17O", "quadrupole_coupling_size_MHz": 1.48, "highest_NQR_line_MHz": 0.435}, "O9": {"Vzz_1e21_V_per_m2": 0.025, "asymmetry": 0.41, "isotope": "17O", "quadrupole_coupling_size_MHz": 0.016, "highest_NQR_line_MHz": 0.005}}}, "structure": {"cell": {"a": 4.226, "b": 8.458, "c": 8.45}, "sites": [["Mg", "1a", 0, 0, 0], ["Mg", "1c", 0, 0, 0.5], ["Mg", "2o", 0.5, 0.2501, 0], ["Mg", "2p", 0.5, 0.248, 0.5], ["Mg", "2s", 0.5, 0, 0.2496], ["Mg", "2t", 0.5, 0.5, 0.2477], ["Mg", "4u", 0, 0.2489, 0.2486], ["Co", "1e", 0, 0.5, 0], ["Mn", "1g", 0, 0.5, 0.5], ["O", "1b", 0.5, 0, 0], ["O", "1d", 0.5, 0, 0.5], ["O", "1f", 0.5, 0.5, 0], ["O", "1h", 0.5, 0.5, 0.5], ["O", "2m", 0, 0.2454, 0], ["O", "2n", 0, 0.2427, 0.5], ["O", "2q", 0, 0, 0.2493], ["O", "2r", 0, 0.5, 0.2456], ["O", "4v", 0.5, 0.2509, 0.25]], "relaxed_in": "r²SCAN+U (U = 2.3 eV on Co and 1.7 eV on Mn)", "starting_structure": "a calculated one from the Materials Project"}, "ground_state": {"method": "r²SCAN+U", "program": "dft", "energy_above_hull_meV_per_atom": 8, "magnetic_order": "antiferromagnetic"}, "notes_on_the_results": {"notes": ["By Löwdin's projections, Co's d orbitals hold 7.30 electrons, and dxy + dx²−y² − (dxz + dyz)/2 − dz² is +0.41, with z along the axis of Vzz. These counts move charge from anions to cations, so they compare only between sites with like neighbours, and to about 0.03 electron. A positive imbalance makes Vzz more positive, but uneven p orbitals, which aren't counted, often outweigh it.", "Where the asymmetry is near 1, Vzz's sign and axis say little.", "The remaining notes are on the crystal's structure and ground state.", "The lowest calculated mixture of competing phases rests on the fitted energy of Co, with which that metal's compounds are usually off by 0.1 eV for each of its atoms, and seldom by over 0.3. Alloys and other metal-rich compounds of Co are left out in r²SCAN+U, and one of them might lower the mixture.", "The electrons with a U may settle in several states, and this is the lowest that a search found in this cell."]}, "run_times": {"this_property": ["r²SCAN+U single point with electric field gradients (64 atoms, 90 k-points, spin-polarised): 2.9 min on 16 vCPUs (AMD EPYC).", "r²SCAN+U single point (64 atoms, 90 k-points, spin-polarised): 4.0 min on 16 vCPUs (AMD EPYC).", "Together these used 1.8 vCPU-hours."]}}